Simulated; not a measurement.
{"formula": "Zr2Ir2In", "space_group": "P4/mbm", "property": "Bader charges", "method": {"name": "r²SCAN, with Bader's analysis of the density", "program": "our DFT code", "known_error": "In our tests on over 100 crystals, our DFT code's and VASP's mean charges of an element differed by 0.01 e in the median, and by about 0.3 e at most, in perchlorates, where our DFT code's match a calculation with all the electrons."}, "notes": ["A Bader charge is not an oxidation state: in a salt it's usually smaller, and in an alloy it also counts how the atoms share the space.", "Our own script averages the atoms' charges, and gives any maximum of the density on a bond between two like atoms of a non-metal or metalloid to those atoms.", "Electrons between the atoms, as in an electride, count as an atom's unless the density has a maximum there.", "The values leave out spin–orbit coupling."], "values": {"mean_charges_e": {"Zr": 1.71, "Ir": -1.71, "In": 0.01}, "mean_basin_volumes_Å3": {"Zr": 13.1, "Ir": 23.5, "In": 21.6}}, "structure": {"cell": {"a": 7.703, "c": 3.196}, "sites": [["Zr", "4g", 0.1638, 0.6638, 0], ["Ir", "4h", 0.3672, 0.8672, 0.5], ["In", "2b", 0, 0, 0.5]], "relaxed_in": "r²SCAN", "starting_structure": "a calculated one from the Open Quantum Materials Database"}, "ground_state": {"method": "r²SCAN", "program": "our DFT code", "energy_above_hull_meV_per_atom": 13, "magnetic_order": "none"}, "run_times": {"this_property": ["Our DFT code, r²SCAN single point with Bader charges (10 atoms, 450 k-points): 23 s on 4 vCPUs (AMD EPYC)."]}}